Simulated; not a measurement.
{"formula": "La3Np2O10", "space_group": "P-1", "property": "magnetic ground state among collinear orders", "method": {"name": "r²SCAN+U (U = 1 eV on Np)", "program": "dft", "known_error": "Our tests don't give its error for the magnetic order of a compound of Np or Pu, and it can choose the wrong order, or give one to a crystal that really has none."}, "notes": ["The moments are spins alone, and a site's is that within a sphere whose radius is about 0.4 of its atom's shortest bond.", "A label such as Np1 counts that element's sites, in the structure's order.", "The values with spin–orbit coupling rest on a further run, with no atom moved and the spins started along c. All the others leave it out. A small change in an actinide's spin doesn't show that the coupling matters little.", "The moments on neptunium are the spins alone, without the orbital moment, which opposes the spin and is usually as large or larger. The real moments on neptunium, and their order, may be quite different, or they may vanish.", "With spin–orbit coupling a gap in r²SCAN+U is usually too narrow, so it needn't be nearer the real one than the gap without."], "caution": "Some of these results are doubtful; see the notes after them.", "structure": {"cell": {"a": 7.112, "b": 7.546, "c": 8.675, "alpha": 102.7, "beta": 97.4, "gamma": 105.74}, "sites": [["La", "1a", 0, 0, 0], ["La", "1c", 0, 0.5, 0], ["La", "2i", 0.1979, 0.3959, 0.3944], ["La", "2i", 0.3844, 0.7937, 0.7969], ["Np", "2i", 0.2117, 0.9053, 0.3926], ["Np", "2i", 0.3978, 0.2962, 0.7986], ["O", "2i", 0.0481, 0.2085, 0.8047], ["O", "2i", 0.047, 0.7243, 0.8432], ["O", "2i", 0.1409, 0.6981, 0.5249], ["O", "2i", 0.1625, 0.1374, 0.5253], ["O", "2i", 0.2696, 0.0993, 0.2509], ["O", "2i", 0.2641, 0.6692, 0.2511], ["O", "2i", 0.3453, 0.5418, 0.9534], ["O", "2i", 0.3623, 0.109, 0.9412], ["O", "2i", 0.4404, 0.0301, 0.634], ["O", "2i", 0.4451, 0.4922, 0.6602]], "relaxed_in": "r²SCAN+U (U = 1 eV on Np)", "starting_structure": "a guess, made by putting other elements into another crystal's structure, and relaxing or resizing it with learned potentials"}, "values": {"magnetic_order": "ferromagnetic", "kind_of_order_is_decided_in_this_method": false, "net_moment_μB_per_formula_unit": 3.0, "magnetisation_T": 0.16, "site_moments_μB": {"Np1": 1.1, "Np2": 1.81, "O1": -0.05, "O3": -0.06, "O4": -0.07, "O5": -0.06, "O6": -0.07, "O7": -0.04, "O8": -0.08, "O9": -0.05, "O10": -0.08}, "with_spin_orbit": {"sizes_of_spin_moments_μB": {"Np": {"from": 0.97, "to": 1.69}}, "net_spin_moment_μB_per_formula_unit": 2.81}, "without_it_on_the_same_k_points": {"sizes_of_spin_moments_μB": {"Np": {"from": 1.1, "to": 1.81}}, "net_spin_moment_μB_per_formula_unit": 3.0}, "list_of_orders": [{"order": "spins opposed in none of the Np1–Np2 pairs at 3.87 Å, all at 3.89 Å, none at 6.58 Å and all of the Np2–Np2 pairs at 6.59 Å", "energy_meV_per_magnetic_atom": 0.0}, {"order": "parallel spins", "energy_meV_per_magnetic_atom": 0}, {"order": "spins opposed in none of the Np1–Np2 pairs at 3.87 Å, all at 3.89 Å, all at 6.58 Å and none of the Np2–Np2 pairs at 6.59 Å", "energy_meV_per_magnetic_atom": 0.0}, {"order": "spins opposed in all of the Np1–Np2 pairs at 3.87 Å, none at 3.89 Å, none at 6.58 Å and none of the Np2–Np2 pairs at 6.59 Å", "energy_meV_per_magnetic_atom": 4.7}]}, "ground_state": {"method": "r²SCAN+U", "program": "dft", "energy_above_hull_meV_per_atom": 15}, "notes_on_the_results": {"notes": ["By their coarse meshes of k-points, the list's energies can be several meV off.", "The magnetic order is undecided, since the lowest states are too close to rank with confidence. One of them has opposed spins and no net moment, and the values are for another.", "This is the lowest state found from 36 collinear starts. The list's distances and energies, per Np, are from rougher runs with fewer k-points, on the structure relaxed from parallel spins. With the full k-points, and relaxed only where that promised a gain, the best other state lies within 0.1 meV per Np of it. The gap depends on the order: in r²SCAN+U and on the same k-points, another state, with opposed spins and no net moment, has a gap that is 0.14 eV wider. In the rougher runs, an opposed order at +1.6 meV per Np has a gap in r²SCAN+U that is 0.25 eV wider than parallel spins'. The list leaves out further states, from +0.2 up.", "The electrons with a U may settle in several states, and this is the lowest that a search found in this cell."]}}